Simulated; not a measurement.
{"series": "Binding of NH₂OH, to give Sn(II) with n × hydroxylamine, at a net charge of +2", "what_changes": "the number of ligands, n", "about": "These values are gathered from the members' own records, and the series may have further members that aren't given here. A pair of members is compared in the methods that have both. The methods disagree on it if two put it in opposite orders, each by more than any stated margin, and it's otherwise too close to tell if one is within that margin. Signs are counted likewise. A percentage is null where the mean size is within the margin. Agreement between methods doesn't show that they're right.", "quantities": [{"quantity": "log₁₀ K of binding, with 12 outer waters", "methods_and_checks": ["Single points in def2-TZVPD and SMD water, with any CCSD(T) in a local approximation (DLPNO) and near its basis limit, on B3LYP-D4's structures and vibrations of the lowest forms that a learned potential proposed, at 25 °C. Any CCSD(T) has ωB97M-V's outer waters. All methods share their arrangements, which scatter by about 6 kJ/mol a solute, so small differences between members may be chance. Against 553 binding constants that were measured, or follow from measured constants, ωB97M-V's values with 12 outer waters were 2.5 powers of ten off on average (50% of their mean size), with a mean error of +1.8. The other methods' average misses were: PBE0-D3(BJ) 3.3, r²SCAN-D4 2.9, CCSD(T) 2.5 (on 131). Between like-charged cases that differ only in the ion or the ligand, the 2741 changes were off by 67% of their measured mean size, and 92% of the 1754 of a power of ten or more had the right sign. Within one oxidation state, the 2708 changes were off by 67% of their measured mean size, and 92% of the 1736 of a power of ten or more had the right sign. The check of ωB97M-V, whose marks were 2 powers of ten, 50% and 85%, was missed."], "members": [{"member": "n = 1", "note": "[Sn(H₂O)₅]²⁺ + NH₂OH ⇌ [Sn(NH₂OH)(H₂O)₄]²⁺ + H₂O.", "ωB97M-V": 2.6, "PBE0-D3(BJ)": 2.5, "r²SCAN-D4": 2.8, "CCSD(T)": 3.2}, {"member": "n = 2", "note": "[Sn(NH₂OH)(H₂O)₄]²⁺ + NH₂OH ⇌ [Sn(NH₂OH)₂(H₂O)₂]²⁺ + 2 H₂O.", "ωB97M-V": 4.8, "PBE0-D3(BJ)": 7.4, "r²SCAN-D4": 5.7, "CCSD(T)": 5.8}], "agreement": {"margin": 0.5, "all methods": {"on_each_member's_sign": {"agree": 2, "disagree": 0}, "on_each_pair's_order": {"agree": 1, "disagree": 0}}, "PBE0-D3(BJ) against ωB97M-V": {"on_each_member's_sign": {"agree": 2, "disagree": 0}, "on_each_pair's_order": {"agree": 1, "disagree": 0}, "mean_difference": 1.25, "mean_absolute_difference_as_percent_of_the_mean_size": 36.5, "mean_absolute_difference_in_changes_between_members_as_percent_of_their_mean_size": 122.7}, "r²SCAN-D4 against ωB97M-V": {"on_each_member's_sign": {"agree": 2, "disagree": 0}, "on_each_pair's_order": {"agree": 1, "disagree": 0}, "mean_difference": 0.55, "mean_absolute_difference_as_percent_of_the_mean_size": 14.9, "mean_absolute_difference_in_changes_between_members_as_percent_of_their_mean_size": 31.8}, "CCSD(T) against ωB97M-V": {"on_each_member's_sign": {"agree": 2, "disagree": 0}, "on_each_pair's_order": {"agree": 1, "disagree": 0}, "mean_difference": 0.8, "mean_absolute_difference_as_percent_of_the_mean_size": 21.6, "mean_absolute_difference_in_changes_between_members_as_percent_of_their_mean_size": 18.2}}}, {"quantity": "log₁₀ K of binding, with no outer waters", "methods_and_checks": ["Single points in def2-TZVPD and SMD water, with any CCSD(T) in a local approximation (DLPNO) and near its basis limit, on B3LYP-D4's structures and vibrations of the lowest forms that a learned potential proposed, at 25 °C. Each species' form was chosen by ωB97M-V, allowing for outer waters, and so needn't be its lowest without them, or in another method. Against 553 binding constants that were measured, or follow from measured constants, ωB97M-V's values with no outer waters were 9.3 powers of ten off on average (185% of their mean size), with a mean error of +9.3. The other methods' average misses were: PBE0-D3(BJ) 10.0, r²SCAN-D4 10.1, LC-ωPBE-D3(BJ) 10.4, CCSD(T) 9.1 (on 188). Between like-charged cases that differ only in the ion or the ligand, the 2741 changes were off by 121% of their measured mean size, and 93% of the 1754 of a power of ten or more had the right sign. Within one oxidation state, the 2708 changes were off by 120% of their measured mean size, and 93% of the 1736 of a power of ten or more had the right sign. The check of ωB97M-V, whose marks were 2 powers of ten, 50% and 85%, was missed."], "members": [{"member": "n = 1", "note": "[Sn(H₂O)₅]²⁺ + NH₂OH ⇌ [Sn(NH₂OH)(H₂O)₄]²⁺ + H₂O.", "ωB97M-V": 4.4, "PBE0-D3(BJ)": 5.2, "r²SCAN-D4": 5.4, "LC-ωPBE-D3(BJ)": 5.4, "CCSD(T)": 5.0}, {"member": "n = 2", "note": "[Sn(NH₂OH)(H₂O)₄]²⁺ + NH₂OH ⇌ [Sn(NH₂OH)₂(H₂O)₂]²⁺ + 2 H₂O.", "ωB97M-V": 3.7, "PBE0-D3(BJ)": 4.9, "r²SCAN-D4": 4.7, "LC-ωPBE-D3(BJ)": 5.2, "CCSD(T)": 4.7}], "agreement": {"margin": 0.5, "all methods": {"on_each_member's_sign": {"agree": 2, "disagree": 0}, "on_each_pair's_order": {"agree": 0, "disagree": 0, "too_close_to_tell": 1}}, "PBE0-D3(BJ) against ωB97M-V": {"on_each_member's_sign": {"agree": 2, "disagree": 0}, "on_each_pair's_order": {"agree": 0, "disagree": 0, "too_close_to_tell": 1}, "mean_difference": 1.0, "mean_absolute_difference_as_percent_of_the_mean_size": 24.7, "mean_absolute_difference_in_changes_between_members_as_percent_of_their_mean_size": 57.1}, "r²SCAN-D4 against ωB97M-V": {"on_each_member's_sign": {"agree": 2, "disagree": 0}, "on_each_pair's_order": {"agree": 1, "disagree": 0}, "mean_difference": 1.0, "mean_absolute_difference_as_percent_of_the_mean_size": 24.7, "mean_absolute_difference_in_changes_between_members_as_percent_of_their_mean_size": 0.0}, "LC-ωPBE-D3(BJ) against ωB97M-V": {"on_each_member's_sign": {"agree": 2, "disagree": 0}, "on_each_pair's_order": {"agree": 0, "disagree": 0, "too_close_to_tell": 1}, "mean_difference": 1.25, "mean_absolute_difference_as_percent_of_the_mean_size": 30.9, "mean_absolute_difference_in_changes_between_members_as_percent_of_their_mean_size": 71.4}, "CCSD(T) against ωB97M-V": {"on_each_member's_sign": {"agree": 2, "disagree": 0}, "on_each_pair's_order": {"agree": 0, "disagree": 0, "too_close_to_tell": 1}, "mean_difference": 0.8, "mean_absolute_difference_as_percent_of_the_mean_size": 19.8, "mean_absolute_difference_in_changes_between_members_as_percent_of_their_mean_size": 57.1}}}, {"quantity": "the product's shortest bond from the centre to that ligand, in Å", "methods_and_checks": ["B3LYP-D4 in C-PCM water, with no outer waters. Each species' form was chosen by ωB97M-V, allowing for outer waters, and so needn't be its lowest without them, or in another method."], "members": [{"member": "n = 1", "note": "In [Sn(NH₂OH)(H₂O)₄]²⁺.", "B3LYP-D4": 2.171}, {"member": "n = 2", "note": "In [Sn(NH₂OH)₂(H₂O)₂]²⁺.", "B3LYP-D4": 2.177}]}]}